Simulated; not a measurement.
{"formula": "NiCuZnAl", "space_group": "P4mm", "property": "optical response and colour of a metal", "method": {"name": "r²SCAN", "program": "dft", "known_error": "In our tests on 21 metals, its reflectance near 633 nm missed the measured one by 4 percentage points in the median, but by 19 to 28 in copper, TiN and AuAl₂, and in an earlier test by 38 in VN."}, "notes": ["The spectrum is that of independent particles, without local fields or spin–orbit coupling. The free electrons' damping isn't calculated, but taken as 0.1 eV. The transitions between bands are smeared by 0.1 eV, and their lifetimes, which would smooth peaks and dips, are left out.", "A reflectance is a flat surface's at normal incidence, and the colour is that of its mirror reflection in daylight. They and ε are means over polarisations. The film is free-standing and has that mean ε, and the sunlight is AM1.5G. The sphere is far smaller than the wavelength, and a value for a range is a mean over photon energy. The dip is the lowest clear local minimum from 390 to 750 nm, and its place is only rough.", "r²SCAN puts the filled d bands of Cu too high, so any transitions from them begin too low, in a true metal by some tenths of an eV.", "The lowest plasmon is taken as the first energy at which ε₁ rises through zero with an ε₂ under 2, or under 5 if that zero is sharp. The strongest peak of energy loss can lie far higher. Over 8 eV ε₁ often grazes zero, so the plasmon can be many eV wide, and another zero could have counted. Its energy hasn't been tested against measurement."], "values": {"unscreened_plasma_energy_of_free_electrons_eV": 7.59, "polarisation_of_plasmon_and_onset": "none, as they are those of the mean ε", "lowest_plasmon_eV": 16.05, "interband_onset_eV": null, "reflectance_percent": {"450 nm": 46, "550 nm": 39, "633 nm": 58, "650 nm": 61}, "permittivity_at_633_nm": {"ε1": -5.2, "ε2": 7.7}, "dip_in_reflectance": {"wavelength_nm": 530, "reflectance_percent": 38}, "interband_ε2": {"0.5 eV": 31, "0.75 eV": 30, "1 eV": 18, "1.25 eV": 6.9, "1.5 eV": 4.7, "2 eV": 7.0, "3 eV": 12, "5 eV": 8.9}, "plasmonic_quality_−ε1/ε2_at_633_nm": 0.68, "colour_CIELAB": {"L*": 72, "a*": 13, "b*": -1, "C*": 14}, "sunlight_absorbed_by_an_opaque_piece_percent": 31, "daylight_through_a_10_nm_film_percent": 46, "width_of_hyperbolic_range_eV": 0.0, "absorption_of_a_small_sphere_in_water_um2_per_um3": {"400 to 700 nm": 23, "700 to 1350 nm": 3.7}, "mean_interband_ε2_from_800_to_2500_nm": 18}, "structure": {"cell": {"a": 2.892, "c": 5.811}, "sites": [["Ni", "1a", 0, 0, 0], ["Cu", "1a", 0, 0, 0.4912], ["Zn", "1b", 0.5, 0.5, 0.7489], ["Al", "1b", 0.5, 0.5, 0.2284]], "relaxed_in": "r²SCAN", "starting_structure": "a calculated one from the Alexandria database"}, "ground_state": {"method": "r²SCAN", "program": "dft", "energy_above_hull_meV_per_atom": 59, "magnetic_order": "none"}, "notes_on_the_results": {"notes": ["The mean ε₁ first rises through zero at 2.26 eV, but with an ε₂ of 7.6 that is too damped to count as a plasmon. The lowest zero that is sharp, or has little loss, is the plasmon at 16.05 eV. By axis, the lowest plasmons are: none under 8 eV (a zero at 2.37 eV is too damped) across c and 2.13 eV along c.", "Up to 8 eV, the mean ε₂ of the transitions between bands has a local peak of 14 at 3.2 eV. It is already over 1 at 0.3 eV, the lowest energy that is looked at, so no onset is given. A clear window, in which it stays under 1 just above the plasmon, is looked for only where the plasmon lies under 5 eV.", "At 633 nm, depending on the polarisation, it reflects 57% across c and 61% along c, a contrast of 4 points.", "Between 0.5 and 5 eV, a small sphere of it in water absorbs with its most prominent peak at 2.01 eV, where its cross-section for each volume is 32 μm² per μm³ and ε is −3.2 + 4.2i for the polarisation that absorbs most. By 5 eV that cross-section has risen further, to 59. The sphere's plasmon needs ε₁ near −3.5 and a small ε₂.", "From 2.14 eV to 2.37 eV, ε₁ is negative for one polarisation and positive for another, and that is the widest of several such stretches. But to count as hyperbolic it has to be larger in size than ε₂ in both, and no such range is 0.05 eV wide. Within that stretch it comes nearest at 2.21 eV, where ε is −2.7 + 8.3i across c and 2.0 + 5.6i along c."]}, "run_times": {"this_property": ["r²SCAN single point with independent-particle optics (4 atoms, 1,210 k-points, 605-point k-mesh for the optics, 49 bands, k·p interpolation between the k-points): 33 s on 4 vCPUs (AMD EPYC)."]}}